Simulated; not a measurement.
{"formula": "ZnIn6Sb2", "space_group": "P-62m", "property": "optical response and colour of a metal", "method": {"name": "r²SCAN+rVV10", "program": "dft", "known_error": "In our tests on 21 metals, its reflectance near 633 nm missed the measured one by 4 percentage points in the median, but by 19 to 28 in copper, TiN and AuAl₂, and in an earlier test by 38 in VN."}, "notes": ["The spectrum is that of independent particles, without local fields or spin–orbit coupling. The free electrons' damping isn't calculated, but taken as 0.1 eV. The transitions between bands are smeared by 0.1 eV, and their lifetimes, which would smooth peaks and dips, are left out.", "A reflectance is a flat surface's at normal incidence, and the colour is that of its mirror reflection in daylight. They and ε are means over polarisations. The film is free-standing and has that mean ε, and the sunlight is AM1.5G. The sphere is far smaller than the wavelength, and a value for a range is a mean over photon energy.", "The lowest plasmon is taken as the first energy at which ε₁ rises through zero with an ε₂ under 2, or under 5 if that zero is sharp. The strongest peak of energy loss can lie far higher. Over 8 eV ε₁ often grazes zero, so the plasmon can be many eV wide, and another zero could have counted. Its energy hasn't been tested against measurement."], "structure": {"cell": {"a": 7.851, "c": 4.39}, "sites": [["Zn", "1a", 0, 0, 0], ["In", "3f", 0.3866, 0, 0], ["In", "3g", 0.7583, 0, 0.5], ["Sb", "2d", "1/3", "2/3", 0.5]], "relaxed_in": "r²SCAN+rVV10", "starting_structure": "a calculated one from the Alexandria database"}, "values": {"unscreened_plasma_energy_of_free_electrons_eV": 5.4, "least_unscreened_plasma_energy_over_polarisations_eV": 5.07, "polarisation_of_plasmon_and_onset": "none, as they are those of the mean ε", "lowest_plasmon_eV": 11.94, "interband_onset_eV": null, "reflectance_percent": {"450 nm": 79, "550 nm": 79, "633 nm": 79, "650 nm": 78}, "permittivity_at_633_nm": {"ε1": -32, "ε2": 39}, "interband_ε2": {"0.5 eV": 106, "0.75 eV": 99, "1 eV": 75, "1.25 eV": 60, "1.5 eV": 57, "2 eV": 35, "3 eV": 12, "5 eV": 2.5}, "plasmonic_quality_−ε1/ε2_at_633_nm": 0.81, "colour_CIELAB": {"L*": 91, "a*": 0, "b*": 0, "C*": 0}, "sunlight_absorbed_by_an_opaque_piece_percent": 23, "daylight_through_a_10_nm_film_percent": 10, "width_of_hyperbolic_range_eV": 0.0, "absorption_of_a_small_sphere_in_water_um2_per_um3": {"400 to 700 nm": 6.4, "700 to 1350 nm": 2.3}, "mean_interband_ε2_from_800_to_2500_nm": 78}, "ground_state": {"method": "r²SCAN+rVV10", "program": "dft", "energy_above_hull_meV_per_atom": 124, "magnetic_order": "none"}, "notes_on_the_results": {"notes": ["The free electrons' plasma energy is 5.40 eV (5.6 across c and 5.1 along c). With the transitions between bands, the lowest plasmon lies at 11.94 eV, where the mean ε₁ rises through zero and ε₂, with the free electrons' part, is 0.26.", "The mean ε₂ of the transitions between bands is already over 1 at 0.3 eV, the lowest energy that is looked at, so no onset is given. A clear window, in which it stays under 1 just above the plasmon, is looked for only where the plasmon lies under 5 eV.", "At 633 nm, depending on the polarisation, it reflects 82% across c and 73% along c, a contrast of 9 points.", "The absorption of a small sphere of it in water has no strong, clear peak between 0.5 and 5 eV, but rises to 76 μm² per μm³ by 5 eV. The sphere's plasmon needs ε₁ near −3.5 and a small ε₂.", "From 1.45 eV to 1.73 eV, ε₁ is negative for one polarisation and positive for another. But to count as hyperbolic it has to be larger in size than ε₂ in both, and no such range is 0.05 eV wide. Within that stretch it comes nearest at 1.60 eV, where ε is −35 + 61i across c and 4.2 + 42i along c."]}, "run_times": {"this_property": ["r²SCAN+rVV10 single point with independent-particle optics (9 atoms, 360 k-points, 128 bands, k·p interpolation between the k-points): 2.6 min on 4 vCPUs (Intel Xeon)."]}}